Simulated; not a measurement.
{"formula": "VCoNiGa", "space_group": "I-4m2", "property": "relaxed structure and formation energy", "method": {"name": "r²SCAN", "program": "dft", "known_error": "On magnetic metals in our tests, it missed measured formation enthalpies by 0.08 eV per atom and volumes by 2% on average. Its competing phases and elements may have used any of our builds. Put on one zero, their energies agreed within 0.13 meV per atom in nine of ten, but about one magnetic run in fifty ended in another state."}, "notes": ["A learned potential took the relaxation's first steps, and DFT finished it. No distortion of lower symmetry was looked for, except any that an order of spins or orbitals brings, so the crystal may be unstable against one.", "The hull is built from a list of measured and predicted phases of these elements, in the same method. Most of those were relaxed by a learned potential and then loosely by DFT, which in a few left the potential's cell as it was.", "In our tests the cohesive energies of 22 transition metals missed by 0.4 eV per atom on average, and a compound carries its elements' errors in proportion.", "The states at the Fermi level are averaged over about 0.1 eV.", "Our list of phases has no other structure of this formula, so none was compared.", "r²SCAN puts the magnetic metals Cr, Fe and Co too low in energy beside many of their compounds, so one that has been made can seem unstable, most of all where that element is among its competing phases. In our tests, the formation energies of CoSb, Co₂P, Zr₂Co, HfCo₂, FeGe, FeSi and Cr₃Si lay about 0.1 to 0.2 eV per atom above measured ones, but those of Pt's alloys with Cr or Fe (CrPt₃, FePt, FePt₃ and Fe₃Pt) lay about as far below.", "r²SCAN can give a metal moments that are too large, or that the real one lacks, and can choose the wrong order."], "caution": "Some of these results are doubtful; see the notes after them.", "structure": {"cell": {"a": 4.088, "c": 5.73}, "sites": [["V", "2a", 0, 0, 0], ["Co", "2c", 0, 0.5, 0.25], ["Ni", "2d", 0, 0.5, 0.75], ["Ga", "2b", 0, 0, 0.5]], "relaxed_in": "r²SCAN", "before_relaxation": {"source": "a calculated one from the Alexandria database", "space_group": "I-4m2", "cell": {"a": 3.8, "c": 6.668}, "sites": [["V", "2a", 0, 0, 0], ["Co", "2c", 0, 0.5, 0.25], ["Ni", "2d", 0, 0.5, 0.75], ["Ga", "2b", 0, 0, 0.5]]}}, "values": {"formation_energy_eV_per_atom": -0.288, "energy_above_hull_meV_per_atom": 31, "cohesive_energy_eV_per_atom": 4.51, "band_gap_eV": 0.0, "states_at_fermi_level_per_eV_per_atom": 0.76, "unenhanced_sommerfeld_coefficient_mJ_per_K2_per_mol_of_atoms": 1.8, "density_g_per_cm3": 8.26, "volume_Å3_per_atom": 11.97, "magnetic_order": "ferromagnetic", "kind_of_order_is_decided_in_this_method": true, "net_moment_μB_per_formula_unit": 2.98, "dimensions_of_bonding": 3, "is_polar": false, "nearest_neighbours_Å": {"Co–Ga": 2.5, "V–Co": 2.5, "V–Ni": 2.5}, "neighbours": {"V": "4 Co at 2.50 Å, 4 Ni at 2.50 Å and 6 Ga (2 at 2.86 and 4 at 2.89 Å)", "Co": "4 V at 2.50 Å, 4 Ga at 2.50 Å and 6 Ni (2 at 2.86 and 4 at 2.89 Å)", "Ni": "4 V at 2.50 Å, 4 Ga at 2.50 Å and 6 Co (2 at 2.86 and 4 at 2.89 Å)", "Ga": "4 Co at 2.50 Å, 4 Ni at 2.50 Å and 6 V (2 at 2.86 and 4 at 2.89 Å)"}, "lowest_mixture_of_other_formulas": [{"formula": "Co2VGa", "space_group": "Fm-3m", "share_of_atoms": 0.5, "formation_energy_eV_per_atom": -0.318, "structure_is_from": "the Materials Project"}, {"formula": "VNiGa", "space_group": "P6_3/mmc", "share_of_atoms": 0.3, "formation_energy_eV_per_atom": -0.346, "structure_is_from": "Alexandria"}, {"formula": "VNi6Ga", "space_group": "P4/mmm", "share_of_atoms": 0.2, "formation_energy_eV_per_atom": -0.279, "structure_is_from": "the Materials Project"}], "energy_above_that_mixture_meV_per_atom": 31}, "notes_on_the_results": {"notes": ["The crystal's relaxation moved far from the starting structure.", "The crystal's structure is within 0.1 Å of space group F-43m.", "The formation energy is relative to bcc V, ferromagnetic fcc Co (lower in r²SCAN than its usual form), ferromagnetic fcc Ni and α-Ga."]}, "run_times": {"relaxation_and_ground_state": ["The learned potential PET-OMat, first guess at the structure, which DFT may not use (4 atoms): 9 s on 4 vCPUs (AMD EPYC).", "r²SCAN single point, 19 runs: from 7 s (4 atoms, 10×10×10 k-mesh, light settings) to 88 s (16 atoms, 256 k-points, spin-polarised, light settings) on 4 vCPUs (AMD EPYC), summing to 8.7 min.", "r²SCAN single point, 12 runs (spin-polarised): from 10 s (8 atoms, 500 k-points, light settings) to 66 s (16 atoms, 1,152 k-points) on 16 vCPUs (AMD EPYC), summing to 5.1 min.", "r²SCAN relaxation, 4 runs (4 atoms, spin-polarised): from 16 s (800 k-points, 2 steps) to 33 s (800 k-points, 7 steps) on 4 vCPUs (AMD EPYC), summing to 1.8 min.", "r²SCAN relaxation, 7 runs (spin-polarised): from 25 s (8 atoms, 392 k-points, 8 steps) to 96 s (16 atoms, 196 k-points, 11 steps) on 16 vCPUs (AMD EPYC), summing to 5.5 min.", "r²SCAN single point with band energies (4 atoms, 4,608 k-points, bands at 349 k-points, spin-polarised): 26 s on 16 vCPUs (AMD EPYC).", "r²SCAN single point with band energies (4 atoms, 4,608 k-points, bands at 7 k-points, spin-polarised): 48 s on 4 vCPUs (AMD EPYC).", "Together these used 3.7 vCPU-hours."]}}